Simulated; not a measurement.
{"formula": "YRh4Ga2Al", "space_group": "R-3m", "property": "Bader charges", "method": {"name": "r²SCAN, with Bader's analysis of the density", "program": "our DFT code", "known_error": "In our tests on over 100 crystals, our DFT code's and VASP's mean charges of an element differed by 0.01 e in the median, and by about 0.3 e at most, in perchlorates, where our DFT code's match a calculation with all the electrons."}, "notes": ["Sites are numbered by element in the order of the structure's list, and are given only where an element's atoms differ by 0.05 e or more.", "A Bader charge is not an oxidation state: in a salt it's usually smaller, and in an alloy it also counts how the atoms share the space.", "Our own script averages the atoms' charges, and gives any maximum of the density on a bond between two like atoms of a non-metal or metalloid to those atoms.", "Electrons between the atoms, as in an electride, count as an atom's unless the density has a maximum there."], "structure": {"cell": {"a": 4.332, "c": 22.2}, "sites": [["Y", "3a", 0, 0, 0], ["Rh", "6c", 0, 0, 0.1302], ["Rh", "6c", 0, 0, 0.3891], ["Ga", "6c", 0, 0, 0.2464], ["Al", "3b", 0, 0, 0.5]], "relaxed_in": "r²SCAN", "starting_structure": "a calculated one from the Alexandria database"}, "values": {"mean_charges_e": {"Y": 1.63, "Rh": -1.11, "Ga": 0.4, "Al": 2.03}, "charges_of_unlike_sites_e": {"Rh1": -1.07, "Rh2": -1.16}, "mean_basin_volumes_Å3": {"Y": 12.9, "Rh": 19.1, "Ga": 12.7, "Al": 5.4}}, "ground_state": {"method": "r²SCAN", "program": "our DFT code", "energy_above_hull_meV_per_atom": 41, "magnetic_order": "none"}, "run_times": {"this_property": ["Our DFT code, r²SCAN single point with Bader charges (8 atoms, 864 k-points): 28 s on 4 vCPUs (Intel Xeon)."]}}